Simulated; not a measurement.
{"formula": "CuMg5O6", "space_group": "C2/m", "property": "Bader charges", "method": {"name": "r²SCAN, with Bader's analysis of the density", "program": "our DFT code", "known_error": "In our tests on over 100 crystals, our DFT code's and VASP's mean charges of an element differed by 0.01 e in the median, and by about 0.3 e at most, in perchlorates, where our DFT code's match a calculation with all the electrons."}, "notes": ["Sites are numbered by element in the order of the structure's list, and are given only where an element's atoms differ by 0.05 e or more.", "A Bader charge is not an oxidation state: in a salt it's usually smaller, and in an alloy it also counts how the atoms share the space.", "Our own script averages the atoms' charges, and gives any maximum of the density on a bond between two like atoms of a non-metal or metalloid to those atoms.", "The remaining notes are on the crystal's structure and ground state.", "r²SCAN can choose the wrong magnetic order, or give one to a crystal that really has none."], "caution": "The crystal's structure or ground state is in some doubt; see the notes after the results.", "structure": {"cell": {"a": 5.244, "b": 8.795, "c": 5.247, "beta": 112.06}, "sites": [["Cu", "2a", 0, 0, 0], ["Mg", "2d", 0, 0.5, 0.5], ["Mg", "4g", 0, 0.3356, 0], ["Mg", "4h", 0, 0.1631, 0.5], ["O", "4i", 0.266, 0, 0.7349], ["O", "8j", 0.2433, 0.1667, 0.2465]], "relaxed_in": "r²SCAN", "starting_structure": "a calculated one from the Alexandria database"}, "values": {"mean_charges_e": {"Cu": 1.13, "Mg": 1.75, "O": -1.64}, "charges_of_unlike_sites_e": {"O1": -1.69, "O2": -1.62}, "mean_basin_volumes_Å3": {"Cu": 9.0, "Mg": 4.5, "O": 13.5}}, "ground_state": {"method": "r²SCAN", "program": "our DFT code", "energy_above_hull_meV_per_atom": 42, "magnetic_order": "antiferromagnetic"}, "notes_on_the_results": {"notes": ["The remaining notes are on the crystal's structure and ground state.", "Without a U, the gap in r²SCAN of a compound with moments on an open d shell can be several times too narrow."]}, "run_times": {"this_property": ["Our DFT code, r²SCAN single point with Bader charges (24 atoms, 196 k-points, spin-polarised): 18 s on 16 vCPUs (AMD EPYC)."]}}